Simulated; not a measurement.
{"formula": "Zr3NbBi", "space_group": "C2/m", "property": "plasma frequency and Fermi velocity", "method": {"name": "r²SCAN", "program": "The DFT code and BoltzTraP2 26.3.1", "known_error": "In our tests on 28 metals, its plasma frequencies missed the measured ones by 13% in the median and were mostly too high, most of all in the magnets Fe and FeSn, at 1.7 and 2.6 times the measured."}, "notes": ["BoltzTraP2 interpolated the bands from 686 irreducible k-points. The sums over the Fermi surface are at 300 K, without spin–orbit coupling. The plasma frequency is Drude's, unscreened. All electrons are taken to have one mean free path λ, which isn't calculated. Correlations that make electrons heavier are left out."], "structure": {"cell": {"a": 11.145, "b": 3.694, "c": 11.147, "beta": 94.53}, "sites": [["Zr", "4i", 0.0347, 0, 0.3548], ["Zr", "4i", 0.2507, 0, 0.7207], ["Zr", "4i", 0.4318, 0, 0.1326], ["Nb", "4i", 0.3385, 0, 0.4674], ["Bi", "4i", 0.1404, 0, 0.0869]], "relaxed_in": "r²SCAN", "starting_structure": "a calculated one from the Alexandria database"}, "values": {"plasma_frequency_eV": 2.5, "rms_fermi_velocity_1e5_m_per_s": 2.72, "resistivity_times_mean_free_path_1e-16_ohm_m2": 23.3, "lowest_plasma_frequency_eV": 1.97, "highest_plasma_frequency_eV": 3.17, "resistivity_times_mean_free_path_along_best_axis_1e-16_ohm_m2": 14.5, "resistivity_times_mean_free_path_along_worst_axis_1e-16_ohm_m2": 34.4}, "ground_state": {"method": "r²SCAN", "program": "dft", "energy_above_hull_meV_per_atom": 95, "magnetic_order": "none"}, "notes_on_the_results": {"notes": ["The plasma frequency is 3.17 eV along b, 2.18 at 11° from [101] and 1.97 at 11° from [10−1], with a root mean square of 2.50. On their own k-mesh, these sums have 0.74 states per eV and atom at the Fermi level.", "The resistivity times λ is 14.5 × 10⁻¹⁶ Ω m² along b, 32.8 normal to the bc plane and 34.4 along c, with a harmonic mean of 23.3."]}, "run_times": {"this_property": ["r²SCAN single point with band energies, 5 runs (10 atoms, 225 k-points): from 10 s (bands at 91 k-points) to 29 s (bands at 686 k-points) on 16 vCPUs, summing to 1.9 min.", "BoltzTraP2, band interpolation and Boltzmann transport, 3 runs (10 atoms): from 3 s (7 bands, 91 irreducible k-points) to 5 s (8 bands, 686 irreducible k-points) on 4 vCPUs (AMD EPYC), summing to 11 s.", "Together these used 31 vCPU-minutes."]}}